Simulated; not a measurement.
{"formula": "MgCrPd14", "space_group": "P4/mmm", "property": "magnetocrystalline anisotropy and orbital moments", "method": {"name": "r²SCAN with spin–orbit coupling, in the projected form, by second variation, summed by tetrahedra", "program": "dft", "known_error": "On 20 ferromagnetic metals in our tests, given their measured structures and orders, it had the measured easy direction for 16 and the anisotropy constant within a factor of two for 10, but another order can reverse its sign. r²SCAN has no unique form for spins that can tilt. On 60 random magnets with small cells, in the DFT code but with smearing, older PAW data and coarser k-meshes, the spin–orbit part in its multicollinear form, which we trust less, differed from the projected form's by a median of 21%, and had the other sign for 6. In the projected form, second variation came within 10% of self-consistent runs for 56 of the 58 of those that had both."}, "notes": ["The anisotropy is for 0 K, and includes the dipolar energy. We haven't tested the orbital moments against measurements.", "An element's sites are numbered as they come in the structure.", "The remaining notes are on the crystal's structure and ground state.", "r²SCAN puts the magnetic metals Cr, Fe and Co too low in energy beside many of their compounds, so one that has been made can seem unstable, most of all where that element is among its competing phases.", "r²SCAN can give a metal moments that are too large, or that the real one lacks, and can choose the wrong order."], "caution": "Some of these results are doubtful; see the notes after them.", "structure": {"cell": {"a": 5.514, "c": 7.846}, "sites": [["Mg", "1a", 0, 0, 0], ["Cr", "1c", 0.5, 0.5, 0], ["Pd", "1b", 0, 0, 0.5], ["Pd", "1d", 0.5, 0.5, 0.5], ["Pd", "2e", 0, 0.5, 0.5], ["Pd", "2f", 0, 0.5, 0], ["Pd", "8r", 0.2514, 0.2514, 0.2466]], "relaxed_in": "r²SCAN", "starting_structure": "a calculated one from the Alexandria database"}, "values": {"anisotropy_constant_MJ_per_m3": 0.018, "anisotropy_energy_meV_per_magnetic_atom": 0.027, "easy_axis": "c", "direction_is_clear_of_the_k_point_error": false, "spin_magnetisation_T": 0.11, "orbital_moments_μB": {"spins along c": {"Cr": 0.03, "Pd1": 0.018, "Pd2": 0.016, "Pd3": 0.021, "Pd4": 0.015, "Pd5": 0.021}, "spins along [110]": {"Cr": 0.034, "Pd1": 0.019, "Pd2": 0.009, "Pd3": 0.018, "Pd4": 0.018, "Pd5": 0.019}}}, "ground_state": {"method": "r²SCAN", "program": "dft", "energy_above_hull_meV_per_atom": 11, "magnetic_order": "ferromagnetic"}, "notes_on_the_results": {"notes": ["Spin–orbit coupling is added to the collinear state by second variation. In r²SCAN the spin moments within atomic spheres are Cr 3.28, Pd1 −0.19, Pd2 0.08, Pd3 −0.15, Pd4 −0.08, Pd5 −0.11 μB.", "The easy axis comes out as c. Spins at right angles to it, along [110], cost 0.027 meV per magnetic atom more, so K = 0.018 MJ/m³, to within about 0.062 from the k-points and how they are summed. K is too near its error, so which direction is easier isn't settled.", "In meV per magnetic atom, the energy along [110] less that along c is made of −0.088 from spin–orbit coupling in second variation with smearing, +0.127 from removing the smearing and −0.012 from the dipolar fields between the atoms (without a sample's shape). Half the change in each element's spin–orbit energy is Mg +0.000, Cr −0.007, Pd −0.070. That splits what two elements cause together equally between them, and would add up to the first part if second order were exact. The shares leave out what removing the smearing adds, so they are at best a rough guide to which element causes the anisotropy.", "Orbital moments are means over a site's atoms, projected on orthogonalised (Löwdin) atomic orbitals, in second variation, and positive where parallel to the atom's spin.", "The anisotropy field 2|K|/M would be 0.42 T and the hardness 1.41, but no field, magnetic hardness or energy product is given as a value, since K's sign isn't settled.", "The dipolar part is summed over the spin density of the run without spin–orbit coupling. It leaves out each atom's field on itself, taking an atom to be all the points that lie nearest to it. With touching spheres as the atoms, it would be −0.013 meV per magnetic atom, in place of −0.012.", "In its projected form, r²SCAN sees the spin density only along the direction that is being tested, so a tilt of the spins away from that direction has no exchange field.", "The finest k-mesh has 1,960 points. The directions' energies are summed on it by tetrahedra, which have no smearing but converge more slowly with the k-mesh. The density, the spin and orbital moments and the elements' shares have a Gaussian smearing of 0.1 eV. The PAW data and the cutoff, of 528 eV, are the defaults of the DFT code."]}, "run_times": {"this_property": ["r²SCAN single point (16 atoms, 245 k-points, spin-polarised): 22 s on 8 vCPUs (Intel Xeon).", "NumPy and SciPy, dipolar sum over the spin density: 6 s on 8 vCPUs (Intel Xeon).", "r²SCAN single point with force-theorem magnetic anisotropy, continued from the converged state (16 atoms, 245 k-points, 1,960-point k-mesh for the non-self-consistent bands, spin-polarised): 4.2 min on 8 vCPUs (Intel Xeon).", "Together these used 38 vCPU-minutes."]}}